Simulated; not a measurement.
{"formula": "TaNiPt", "space_group": "Ama2", "property": "optical response and colour of a metal", "method": {"name": "r²SCAN", "program": "dft", "known_error": "In our tests on 21 metals, its reflectance near 633 nm missed the measured one by 4 percentage points in the median, but by 19 to 28 in copper, TiN and AuAl₂, and in an earlier test by 38 in VN."}, "notes": ["The spectrum is that of independent particles, without local fields or spin–orbit coupling. The free electrons' damping isn't calculated, but taken as 0.1 eV. The transitions between bands are smeared by 0.1 eV, and their lifetimes, which would smooth peaks and dips, are left out.", "A reflectance is a flat surface's at normal incidence, and the colour is that of its mirror reflection in daylight. They and ε are means over polarisations. The film is free-standing and has that mean ε, and the sunlight is AM1.5G. The sphere is far smaller than the wavelength, and a value for a range is a mean over photon energy.", "The lowest plasmon is taken as the first energy at which ε₁ rises through zero with an ε₂ under 2, or under 5 if that zero is sharp. The strongest peak of energy loss can lie far higher. Over 8 eV ε₁ often grazes zero, so the plasmon can be many eV wide, and another zero could have counted. Its energy hasn't been tested against measurement."], "values": {"unscreened_plasma_energy_of_free_electrons_eV": 3.9, "least_unscreened_plasma_energy_over_polarisations_eV": 3.57, "polarisation_of_plasmon_and_onset": "along a", "lowest_plasmon_eV": 15.76, "interband_onset_eV": null, "reflectance_percent": {"450 nm": 55, "550 nm": 52, "633 nm": 50, "650 nm": 49}, "permittivity_at_633_nm": {"ε1": 21, "ε2": 20}, "interband_ε2": {"0.5 eV": 6.9, "0.75 eV": 12, "1 eV": 14, "1.25 eV": 12, "1.5 eV": 17, "2 eV": 21, "3 eV": 30, "5 eV": 13}, "colour_CIELAB": {"L*": 77, "a*": 0, "b*": -3, "C*": 3}, "sunlight_absorbed_by_an_opaque_piece_percent": 50, "daylight_through_a_10_nm_film_percent": 17, "width_of_hyperbolic_range_eV": 0.0, "absorption_of_a_small_sphere_in_water_um2_per_um3": {"400 to 700 nm": 6.5, "700 to 1350 nm": 3.6}, "mean_interband_ε2_from_800_to_2500_nm": 13}, "structure": {"cell": {"a": 4.609, "b": 4.641, "c": 8.179}, "sites": [["Ta", "4b", 0.25, 0.2356, 0], ["Ni", "4b", 0.25, 0.224, 0.3433], ["Pt", "4b", 0.25, 0.2242, 0.6712]], "relaxed_in": "r²SCAN", "starting_structure": "a calculated one from the Open Quantum Materials Database"}, "ground_state": {"method": "r²SCAN", "program": "dft", "energy_above_hull_meV_per_atom": 1, "magnetic_order": "none"}, "notes_on_the_results": {"notes": ["The free electrons' plasma energy is 3.90 eV (4.1 along a, 4.0 along b and 3.6 along c). The plasmon is given for light polarised along a, where the crystal conducts best. That polarisation's ε₁ first rises through zero at 0.72 eV, but with an ε₂ of 15 that is too damped to count as a plasmon. The lowest zero that is sharp, or has little loss, is the plasmon at 15.76 eV.", "Up to 8 eV, the mean ε₂ of the transitions between bands has a local peak of 30 at 3.0 eV. For light polarised along a, the ε₂ of the transitions between bands is already over 1 at 0.3 eV, the lowest energy that is looked at, so no onset is given. A clear window, in which it stays under 1 just above the plasmon, is looked for only where the plasmon lies under 5 eV.", "At 633 nm, depending on the polarisation, it reflects 49% along a, 49% along b and 51% along c, a contrast of 2 points.", "Between 0.5 and 5 eV, a small sphere of it in water absorbs with its most prominent peak at 1.04 eV, where its cross-section for each volume is 4.3 μm² per μm³ and ε is 5.6 + 15i for the polarisation that absorbs most. By 5 eV that cross-section has risen further, to 42. The sphere's plasmon needs ε₁ near −3.5 and a small ε₂.", "From 3.12 eV to 3.45 eV, ε₁ is negative for one polarisation and positive for another, and that is the widest of several such stretches. But to count as hyperbolic it has to be larger in size than ε₂ in both, and no such range is 0.05 eV wide. Within that stretch it comes nearest at 3.20 eV, where ε is 3.9 + 28i along a, 1.1 + 26i along b and −1.3 + 27i along c."]}, "run_times": {"this_property": ["r²SCAN single point with independent-particle optics (6 atoms, 672 k-points, 336-point k-mesh for the optics, 108 bands, k·p interpolation between the k-points): 91 s on 4 vCPUs (AMD EPYC)."]}}